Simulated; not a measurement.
{"formula": "BaBiBS4", "space_group": "C2/m", "property": "doping limits", "method": {"name": "r²SCAN supercells of the charged native defects, at one k-point, corrected for their size, and set against HSE06's band edges", "program": "VASP 6.6.1, with our DFT code for the band edges and the permittivity, and pydefect 0.10.1 for the correction", "known_error": "Where two crystals' limits differed by 0.75 eV or more, the one with the lower value had reached the higher measured carrier density in 26 of 26 p-type pairs, mostly against three oxides, and 36 of 47 n-type ones, and in wide gaps the limits can be too hopeful by 0.7 eV or more."}, "notes": ["A limit is the Fermi level at which the first of these native defects costs nothing, and says nothing of whether a dopant dissolves or is shallow.", "The remaining notes are on the crystal's structure and ground state.", "Without spin–orbit coupling, the gap in r²SCAN of a compound of Pb, Bi or Po can be far wider than the real one, as it is in PbTe and Bi₂Te₃.", "With spin–orbit coupling a gap in r²SCAN is usually too narrow, so it needn't be nearer the real one than the gap without."], "caution": "Some of these results are doubtful; see the notes after them.", "values": {"host_band_gap_eV": 2.79, "p_type_limit_above_valence_band_eV": null, "n_type_limit_below_conduction_band_eV": 0.82, "growth_for_these_limits": "the best for each doping"}, "structure": {"cell": {"a": 15.173, "b": 6.269, "c": 7.676, "beta": 101.29}, "sites": [["Ba", "4i", 0.1805, 0, 0.1905], ["Bi", "4i", 0.4515, 0, 0.2419], ["B", "4i", 0.1041, 0, 0.656], ["S", "4i", 0.0348, 0, 0.82], ["S", "4i", 0.3397, 0, 0.9546], ["S", "8j", 0.1395, 0.2477, 0.5708]], "relaxed_in": "r²SCAN", "starting_structure": "a measured one from the Crystallography Open Database"}, "ground_state": {"method": "r²SCAN", "program": "our DFT code", "energy_above_hull_meV_per_atom": 0, "magnetic_order": "none"}, "notes_on_the_results": {"notes": ["The limits are from vacancies of Ba, Bi, B and S; the vacancy of a whole BS₃ ion; interstitial Ba, Bi, B and S; the antisites S on Ba, S on B, S on Bi, Ba on S, B on S, Bi on Ba, Ba on Bi and Bi on S. Net charges are in brackets, with any spin. With its electrons paired, each is taken at its usual charges, or, if it has none, at growing charges of both signs, up to one that is too great for it, and beyond 4 only as far as its ions' full charges lead. Unpaired electrons are tried where one of those states has a level for them. A listed state needn't be the defect's stable one anywhere in the gap, and at a high charge may include carriers that the host traps beside it. No molecular ion was calculated as an interstitial. The supercell has 56 atoms, and its images lie 9.9 Å apart. There, at one mean-value k-point, away from Γ, VASP relaxed 111 defect structures with PBEsol, and then, with r²SCAN, each defect's best at each charge that it held. A relaxation stops, often at its first step in the second functional, once it is predicted to gain under 4 meV more in the first or 8 meV in the second, and that gain is counted. One that runs out of steps may have up to 50 meV left. The size correction (after Kumagai and Oba) uses a static permittivity taken as 8 to over 200 by axis. In our DFT code's perturbation theory with r²SCAN a polar vibration is too near zero in frequency to fix the permittivity, and that vibration is taken as real and very soft.", "Aligned by the mean electrostatic potential, HSE06's valence-band top lies 0.34 eV below r²SCAN's, and its conduction-band bottom 0.11 eV above r²SCAN's, whose gap is 2.34 eV with the supercell's settings. These values leave out spin–orbit coupling, which narrows the ground state's gap by 0.31 eV. The chemical potentials are bounded by the crystal's competing phases, calculated in our DFT code with r²SCAN at 0 K. Any lower form of its own formula is ignored.", "p-type limit: not settled, since the whole cell rearranged around interstitial Bi (5+), one form of Ba on S (4+), B on S (5+) and Bi on Ba (3+), which might pin first. The structures that did settle put it at 0.90 eV or more, counted from the valence-band top into the gap. With the Fermi level at that value, Bi on Ba (+) and the BS₃ vacancy (3+) cost nothing. This is with chemical potentials, counted from the elements at 0 K, of −5.26 eV for Ba, −1.10 eV for Bi, −1.41 eV for B and 0.00 eV for S, in equilibrium with elemental S and solid BaB₂S₄ from the Materials Project.", "In that growth, with the Fermi level at the valence-band top, the formation energies, in the order in which the donors would pin it, are −0.90 eV for Bi on Ba (+), −2.69 eV for the BS₃ vacancy (3+), −2.46 eV for interstitial B (3+), −1.27 eV for the S vacancy (2+), −1.83 eV for interstitial Bi (3+), −2.04 eV for Ba on S (4+), −0.75 eV for the BS₃ vacancy (2+, spin 1/2), −0.35 eV for S on B (+), −0.27 eV for B on S (3+), −0.17 eV for interstitial B (2+, spin 1/2), −0.03 eV for S on Bi (+), 0.07 eV for Ba on S (3+, spin 1/2), 0.56 eV for the S vacancy (+, spin 1/2), 1.50 eV for B on S (2+, spin 1/2), 1.75 eV for Ba on S (2+) and 2.55 eV for B on S (+). For interstitial Ba (2+), interstitial Bi (2+), S on Ba (2+), S on Ba (+), a lower form of Ba on S (2+), Ba on S (+) and a lower form of B on S (3+) there is only a rough estimate from PBEsol, by which each would pin the Fermi level later. Bi on Ba (+) has 6 S at 2.65 to 3.51 Å, where Ba had 9 S at 3.24 to 3.47 Å (of which 3 S are now 3.83 to 4.10 Å away), and lies 0.7 Å off the site.", "n-type limit: 0.82 eV, counted from the conduction-band bottom into the gap. With the Fermi level there, the Bi vacancy (3−) and Ba on Bi (−) cost nothing. This is in the growth that favours n-type doping most, with chemical potentials, counted from the elements at 0 K, of −4.34 eV for Ba, 0.00 eV for Bi, −0.36 eV for B and −0.76 eV for S, in equilibrium with elemental Bi and solid BaBi₂S₄ from the Materials Project.", "In that growth, with the Fermi level at the conduction-band bottom, the formation energies, in the order in which the acceptors would pin it, are −2.46 eV for the Bi vacancy (3−), −0.82 eV for Ba on Bi (−), −1.40 eV for the Ba vacancy (2−), −1.33 eV for the B vacancy (3−), −0.80 eV for interstitial S (2−), −0.59 eV for the S vacancy (2−), −0.44 eV for the Bi vacancy (2−, spin 1/2), −0.56 eV for S on Ba (4−), −0.20 eV for S on Ba (2−), 0.00 eV for the B vacancy (2−, spin 1/2), 0.25 eV for S on Ba (3−, spin 1/2), 0.31 eV for Bi on S (−), 1.30 eV for B on S (3−), 0.66 eV for the S vacancy (−, spin 1/2), 0.87 eV for the Ba vacancy (−, spin 1/2), 0.94 eV for interstitial S (−, spin 1/2), 1.92 eV for B on S (2−, spin 1/2), 1.79 eV for S on Ba (−, spin 1/2) and 2.26 eV for B on S (−). Where a defect costs more at a greater charge, by these energies it never takes that charge with the Fermi level in the gap. For Ba on S (2−) and Ba on S (4−) there is only a rough estimate from PBEsol, by which each would pin the Fermi level later. Around the Bi vacancy (3−), its 3 nearest S (at first 2.51 to 2.69 Å away) move about 0.1 Å outwards.", "HSE06 often falls short in a gap this wide. DD-RSH-CAM, a hybrid whose exact exchange follows the crystal's screening in r²SCAN, puts the band edges 3.3 eV apart, by our DFT code and without spin–orbit coupling. With its edges in place of HSE06's, the same defects would give an n-type limit of 1.07 eV. In our tests on four oxides and nitrides, published n-type limits lay within about 0.2 eV of DD-RSH-CAM's, and three p-type ones between the two hybrids'.", "Interstitial Bi (5+), interstitial Bi (4+), S on Ba (4+), S on Ba (3+), S on B (3+), S on B (2+), Bi on Ba (3+) and Bi on Ba (2+) are left out, since each doesn't hold that charge here, and takes electrons from the valence band or from distant atoms. Whether a defect holds a charge was tested only in PBEsol or r²SCAN, so a state that is left out might be held with the Fermi level between r²SCAN's band edge and HSE06's."]}, "run_times": {"this_property": ["Our DFT code, r²SCAN single point (14 atoms, 30 k-points): 9 s on 4 vCPUs (AMD EPYC).", "Our DFT code, HSE06 single point with band energies (14 atoms, 30 k-points, bands at 5 k-points): 3.0 min on 16 vCPUs (AMD EPYC).", "Our DFT code, r²SCAN single point with band energies (14 atoms, 64 k-points, bands at 4 k-points): 15 s on 4 vCPUs (AMD EPYC).", "Our DFT code, r²SCAN DFPT Γ-point phonons, permittivity and Born charges with their ground state (14 atoms, 48 k-points, further k-points of its own for the field's response): 59 s on 16 vCPUs (AMD EPYC).", "Our DFT code, r²SCAN DFPT Γ-point phonons with their ground state (14 atoms, 192 k-points): 82 s on 16 vCPUs (AMD EPYC).", "pydefect, finite-size charge corrections, 149 runs: 3 to 7 s each on 4 vCPUs, summing to 11 min.", "Our DFT code, r²SCAN DFPT permittivity and Born charges with their ground state (14 atoms, 48 k-points, further k-points of its own for the field's response): 34 s on 16 vCPUs (AMD EPYC).", "Our DFT code, RPA@r²SCAN dielectric matrix at one q-point with its ground state (14 atoms, 3 k-points, 1,493 empty bands, 150 eV screening cutoff): 40 s on 16 vCPUs (AMD EPYC).", "Our DFT code, DD-RSH-CAM single point (14 atoms, 30 k-points): 1.8 min on 16 vCPUs (AMD EPYC).", "Our DFT code, DD-RSH-CAM's screened stand-in single point with band energies (14 atoms, 30 k-points, bands at 5 k-points): 3.0 min on 16 vCPUs (AMD EPYC).", "Its runs, timed or not, include those on the perfect crystal, and any on an element, but not those behind its hull of competing phases."]}}